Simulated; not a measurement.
{"material": "amorphous Nb₀.₆Be₀.₄O₁.₆₃N₀.₁₈ on GaN", "family": "amorphous insulators on GaN and silicon carbide", "design": {"channel": "GaN", "host": "Nb", "guest": "Be", "share": 0.4, "nitrogen": 0.1}, "what": "one periodic stack of amorphous Nb₀.₆Be₀.₄O₁.₆₃N₀.₁₈ and GaN(0001), with two interfaces", "formula": "Be16Ga120Nb24H18N128O73", "method": "Quenched from the melt with the learned potential PET-MAD, and partly relaxed in r²SCAN with the channel's inner planes held. The barriers use this stack's line-up, HSE06 edges for the channel, and dielectric-dependent PBE0 edges for the vibrating glass. The channel is two mirrored halves, whose backs are capped with hydrogen and face each other across a gap.", "check_against_measurements": {"summary": "Barriers for holes were compared with 18 photoemission values from three groups, mostly of simple oxides on GaN. A change of insulator within one group's values was 0.63 eV off, against 1.03 eV for predicting no change, but among the metal oxides alone it was hardly better than predicting no change. Barriers for electrons failed the same check (1.6 eV off, no better than no change), and oxynitrides, the interface's own dipole and the other properties are unchecked.", "properties": {"barrier for holes": {"bar": "missed, with an error in a change of 0.63 eV, where 0.5 was allowed and predicting no change gives 1.03", "least_change_taken_as_resolved": "0.65 eV"}}, "failed": {"barrier for electrons": "an error in a change of 1.63 eV, against a bar of 0.50 and 1.60 for predicting no change"}}, "known_limit": "Against 12 measured cases on GaN and SiC, ten of this method's conduction edges were within about 0.8 eV, as often high as low. MgO's was about 3 eV too low, and that of an oxide of Al and Ti 1.5 eV too high. So a change in the barrier for electrons between insulators was no better than predicting none.", "caveats": ["By our own rule, a cell is partly crystallised if its cations' strongest Bragg peak is over half a perfect crystal's. Glassy ones have 0.15 to 0.4 of it, and some lie between.", "The hybrid's gaps of these glasses can miss those of real films by about 2 eV either way. Silica's is 9.9 eV against a measured 8.9 (Afanas'ev and Stesmans, 2000), and MgO's barriers on GaN are 2.3 eV for holes and 0.1 for electrons, against a measured 1.2 and 2.8 (Supardan and colleagues, 2019)."], "quench_ps": 13.8, "partly_crystallised": false, "strongest_bragg_peak_of_the_cations": 0.23, "barriers_ev": {"electrons": 0.459, "holes": 1.125}, "r2scan_gap_at_one_k_point_ev": 2.219, "largest_force_left_ev_angstrom": 0.122, "structure_from_learned_potential": {"lattice_angstrom": [[9.567, 5.524, 0.0], [-9.567, 5.524, 0.0], [0.0, 0.0, 46.865]], "sites_fractional": [["Ga", 0.0026, 0.5015, 0.6003], ["Ga", 0.1648, 0.8325, 0.5973], ["Ga", 0.0042, 0.0042, 0.5994], ["Ga", 0.1709, 0.3367, 0.5991], ["Ga", 0.3353, 0.6675, 0.5979], ["Ga", 0.3331, 0.1694, 0.5982], ["Ga", 0.502, 0.4997, 0.5999], ["Ga", 0.6698, 0.8349, 0.5991], ["Ga", 0.4991, 0.998, 0.5972], ["Ga", 0.6622, 0.3314, 0.599], ["Ga", 0.8333, 0.6681, 0.5983], ["Ga", 0.831, 0.1669, 0.5995], ["N", 0.1671, 0.6659, 0.5847], ["N", 0.3321, 0.0003, 0.5852], ["N", 0.1674, 0.1699, 0.5845], ["N", 0.3375, 0.501, 0.5844], ["N", 0.5034, 0.834, 0.5848], ["N", 0.5006, 0.3343, 0.5847], ["N", 0.6658, 0.6663, 0.5849], ["N", 0.836, 0.004, 0.5854], ["N", 0.6659, 0.1683, 0.5846], ["N", 0.8323, 0.4977, 0.5865], ["N", 0.9987, 0.8341, 0.5844], ["N", 0.0003, 0.3339, 0.5867], ["Ga", 0.1666, 0.6661, 0.5433], ["Ga", 0.3331, 0.0002, 0.5433], ["Ga", 0.1664, 0.1671, 0.5434], ["Ga", 0.3343, 0.4999, 0.5434], ["Ga", 0.5008, 0.833, 0.5432], ["Ga", 0.5002, 0.3339, 0.5433], ["Ga", 0.6659, 0.6663, 0.5435], ["Ga", 0.8338, 0.0006, 0.5438], ["Ga", 0.6669, 0.1673, 0.5432], ["Ga", 0.8333, 0.4995, 0.544], ["Ga", 0.9995, 0.8336, 0.5432], ["Ga", 0.0002, 0.3334, 0.5442], ["N", 0.0, 0.5, 0.5296], ["N", 0.1667, 0.8333, 0.5296], ["N", 0.0, 0.0, 0.5296], ["N", 0.1667, 0.3333, 0.5296], ["N", 0.3333, 0.6667, 0.5296], ["N", 0.3333, 0.1667, 0.5296], ["N", 0.5, 0.5, 0.5296], ["N", 0.6667, 0.8333, 0.5296], ["N", 0.5, 0.0, 0.5296], ["N", 0.6667, 0.3333, 0.5296], ["N", 0.8333, 0.6667, 0.5296], ["N", 0.8333, 0.1667, 0.5296], ["Ga", 0.0, 0.5, 0.4878], ["Ga", 0.1667, 0.8333, 0.4878], ["Ga", 0.0, 0.0, 0.4878], ["Ga", 0.1667, 0.3333, 0.4878], ["Ga", 0.3333, 0.6667, 0.4878], ["Ga", 0.3333, 0.1667, 0.4878], ["Ga", 0.5, 0.5, 0.4878], ["Ga", 0.6667, 0.8333, 0.4878], ["Ga", 0.5, 0.0, 0.4878], ["Ga", 0.6667, 0.3333, 0.4878], ["Ga", 0.8333, 0.6667, 0.4878], ["Ga", 0.8333, 0.1667, 0.4878], ["N", 0.1667, 0.6667, 0.4742], ["N", 0.3333, 1.0, 0.4742], ["N", 0.1667, 0.1667, 0.4742], ["N", 0.3333, 0.5, 0.4742], ["N", 0.5, 0.8333, 0.4742], ["N", 0.5, 0.3333, 0.4742], ["N", 0.6667, 0.6667, 0.4742], ["N", 0.8333, 1.0, 0.4742], ["N", 0.6667, 0.1667, 0.4742], ["N", 0.8333, 0.5, 0.4742], ["N", 0.0, 0.8333, 0.4742], ["N", 1.0, 0.3333, 0.4742], ["Ga", 0.1667, 0.6667, 0.4324], ["Ga", 0.3333, 1.0, 0.4324], ["Ga", 0.1667, 0.1667, 0.4324], ["Ga", 0.3333, 0.5, 0.4324], ["Ga", 0.5, 0.8333, 0.4324], ["Ga", 0.5, 0.3333, 0.4324], ["Ga", 0.6667, 0.6667, 0.4324], ["Ga", 0.8333, 1.0, 0.4324], ["Ga", 0.6667, 0.1667, 0.4324], ["Ga", 0.8333, 0.5, 0.4324], ["Ga", 0.0, 0.8333, 0.4324], ["Ga", 1.0, 0.3333, 0.4324], ["N", 0.0, 0.5, 0.4188], ["N", 0.1667, 0.8333, 0.4188], ["N", 0.0, 0.0, 0.4188], ["N", 0.1667, 0.3333, 0.4188], ["N", 0.3333, 0.6667, 0.4188], ["N", 0.3333, 0.1667, 0.4188], ["N", 0.5, 0.5, 0.4188], ["N", 0.6667, 0.8333, 0.4188], ["N", 0.5, 0.0, 0.4188], ["N", 0.6667, 0.3333, 0.4188], ["N", 0.8333, 0.6667, 0.4188], ["N", 0.8333, 0.1667, 0.4188], ["Ga", 0.0, 0.5, 0.377], ["Ga", 0.1667, 0.8333, 0.377], ["Ga", 0.0, 0.0, 0.377], ["Ga", 0.1667, 0.3333, 0.377], ["Ga", 0.3333, 0.6667, 0.377], ["Ga", 0.3333, 0.1667, 0.377], ["Ga", 0.5, 0.5, 0.377], ["Ga", 0.6667, 0.8333, 0.377], ["Ga", 0.5, 0.0, 0.377], ["Ga", 0.6667, 0.3333, 0.377], ["Ga", 0.8333, 0.6667, 0.377], ["Ga", 0.8333, 0.1667, 0.377], ["N", 0.1667, 0.6667, 0.3634], ["N", 0.3333, 1.0, 0.3634], ["N", 0.1667, 0.1667, 0.3634], ["N", 0.3333, 0.5, 0.3634], ["N", 0.5, 0.8333, 0.3634], ["N", 0.5, 0.3333, 0.3634], ["N", 0.6667, 0.6667, 0.3634], ["N", 0.8333, 1.0, 0.3634], ["N", 0.6667, 0.1667, 0.3634], ["N", 0.8333, 0.5, 0.3634], ["N", 0.0, 0.8333, 0.3634], ["N", 1.0, 0.3333, 0.3634], ["H", 0.3333, 1.0, 0.3416], ["H", 0.1667, 0.1667, 0.3416], ["H", 0.3333, 0.5, 0.3416], ["H", 0.5, 0.8333, 0.3416], ["H", 0.6667, 0.6667, 0.3416], ["H", 0.6667, 0.1667, 0.3416], ["H", 0.8333, 0.5, 0.3416], ["H", 0.0, 0.8333, 0.3416], ["H", 1.0, 0.3333, 0.3416], ["Ga", 0.9964, 0.5053, 0.9988], ["Ga", 0.163, 0.8374, 0.0014], ["Ga", 0.9979, 0.003, 0.0011], ["Ga", 0.164, 0.3378, 0.0016], ["Ga", 0.3322, 0.6725, 0.9999], ["Ga", 0.3309, 0.172, 0.9984], ["Ga", 0.5009, 0.5016, 0.9994], ["Ga", 0.6641, 0.8359, 0.0008], ["Ga", 0.4984, 0.002, 0.0011], ["Ga", 0.661, 0.3331, 0.001], ["Ga", 0.83, 0.6692, 0.001], ["Ga", 0.8296, 0.1706, 0.001], ["N", 0.1642, 0.6695, 0.0134], ["N", 0.3312, 0.0047, 0.0127], ["N", 0.1648, 0.1701, 0.0143], ["N", 0.3341, 0.5048, 0.0125], ["N", 0.4982, 0.836, 0.0147], ["N", 0.4957, 0.3344, 0.0142], ["N", 0.664, 0.6696, 0.0139], ["N", 0.831, 0.0034, 0.0134], ["N", 0.6627, 0.1684, 0.015], ["N", 0.8289, 0.5005, 0.0135], ["N", 0.9952, 0.836, 0.0146], ["N", 0.9973, 0.3396, 0.0132], ["Ga", 0.1664, 0.6667, 0.0552], ["Ga", 0.3334, 0.0013, 0.0551], ["Ga", 0.1671, 0.167, 0.0556], ["Ga", 0.3343, 0.501, 0.055], ["Ga", 0.4999, 0.8336, 0.0558], ["Ga", 0.4992, 0.3332, 0.0554], ["Ga", 0.6662, 0.6668, 0.0554], ["Ga", 0.8331, 0.0003, 0.0554], ["Ga", 0.6661, 0.1669, 0.0559], ["Ga", 0.8329, 0.4997, 0.0553], ["Ga", 0.9992, 0.8336, 0.0559], ["Ga", 0.9995, 0.3345, 0.0553], ["N", 0.0, 0.5, 0.0691], ["N", 0.1667, 0.8333, 0.0691], ["N", 0.0, 0.0, 0.0691], ["N", 0.1667, 0.3333, 0.0691], ["N", 0.3333, 0.6667, 0.0691], ["N", 0.3333, 0.1667, 0.0691], ["N", 0.5, 0.5, 0.0691], ["N", 0.6667, 0.8333, 0.0691], ["N", 0.5, 0.0, 0.0691], ["N", 0.6667, 0.3333, 0.0691], ["N", 0.8333, 0.6667, 0.0691], ["N", 0.8333, 0.1667, 0.0691], ["Ga", 0.0, 0.5, 0.1108], ["Ga", 0.1667, 0.8333, 0.1108], ["Ga", 0.0, 0.0, 0.1108], ["Ga", 0.1667, 0.3333, 0.1108], ["Ga", 0.3333, 0.6667, 0.1108], ["Ga", 0.3333, 0.1667, 0.1108], ["Ga", 0.5, 0.5, 0.1108], ["Ga", 0.6667, 0.8333, 0.1108], ["Ga", 0.5, 0.0, 0.1108], ["Ga", 0.6667, 0.3333, 0.1108], ["Ga", 0.8333, 0.6667, 0.1108], ["Ga", 0.8333, 0.1667, 0.1108], ["N", 0.1667, 0.6667, 0.1245], ["N", 0.3333, 1.0, 0.1245], ["N", 0.1667, 0.1667, 0.1245], ["N", 0.3333, 0.5, 0.1245], ["N", 0.5, 0.8333, 0.1245], ["N", 0.5, 0.3333, 0.1245], ["N", 0.6667, 0.6667, 0.1245], ["N", 0.8333, 1.0, 0.1245], ["N", 0.6667, 0.1667, 0.1245], ["N", 0.8333, 0.5, 0.1245], ["N", 0.0, 0.8333, 0.1245], ["N", 1.0, 0.3333, 0.1245], ["Ga", 0.1667, 0.6667, 0.1663], ["Ga", 0.3333, 1.0, 0.1663], ["Ga", 0.1667, 0.1667, 0.1663], ["Ga", 0.3333, 0.5, 0.1663], ["Ga", 0.5, 0.8333, 0.1663], ["Ga", 0.5, 0.3333, 0.1663], ["Ga", 0.6667, 0.6667, 0.1663], ["Ga", 0.8333, 1.0, 0.1663], ["Ga", 0.6667, 0.1667, 0.1663], ["Ga", 0.8333, 0.5, 0.1663], ["Ga", 0.0, 0.8333, 0.1663], ["Ga", 1.0, 0.3333, 0.1663], ["N", 0.0, 0.5, 0.1799], ["N", 0.1667, 0.8333, 0.1799], ["N", 0.0, 0.0, 0.1799], ["N", 0.1667, 0.3333, 0.1799], ["N", 0.3333, 0.6667, 0.1799], ["N", 0.3333, 0.1667, 0.1799], ["N", 0.5, 0.5, 0.1799], ["N", 0.6667, 0.8333, 0.1799], ["N", 0.5, 0.0, 0.1799], ["N", 0.6667, 0.3333, 0.1799], ["N", 0.8333, 0.6667, 0.1799], ["N", 0.8333, 0.1667, 0.1799], ["Ga", 0.0, 0.5, 0.2217], ["Ga", 0.1667, 0.8333, 0.2217], ["Ga", 0.0, 0.0, 0.2217], ["Ga", 0.1667, 0.3333, 0.2217], ["Ga", 0.3333, 0.6667, 0.2217], ["Ga", 0.3333, 0.1667, 0.2217], ["Ga", 0.5, 0.5, 0.2217], ["Ga", 0.6667, 0.8333, 0.2217], ["Ga", 0.5, 0.0, 0.2217], ["Ga", 0.6667, 0.3333, 0.2217], ["Ga", 0.8333, 0.6667, 0.2217], ["Ga", 0.8333, 0.1667, 0.2217], ["N", 0.1667, 0.6667, 0.2353], ["N", 0.3333, 1.0, 0.2353], ["N", 0.1667, 0.1667, 0.2353], ["N", 0.3333, 0.5, 0.2353], ["N", 0.5, 0.8333, 0.2353], ["N", 0.5, 0.3333, 0.2353], ["N", 0.6667, 0.6667, 0.2353], ["N", 0.8333, 1.0, 0.2353], ["N", 0.6667, 0.1667, 0.2353], ["N", 0.8333, 0.5, 0.2353], ["N", 0.0, 0.8333, 0.2353], ["N", 1.0, 0.3333, 0.2353], ["H", 0.3333, 1.0, 0.2571], ["H", 0.1667, 0.1667, 0.2571], ["H", 0.3333, 0.5, 0.2571], ["H", 0.5, 0.8333, 0.2571], ["H", 0.6667, 0.6667, 0.2571], ["H", 0.6667, 0.1667, 0.2571], ["H", 0.8333, 0.5, 0.2571], ["H", 0.0, 0.8333, 0.2571], ["H", 1.0, 0.3333, 0.2571], ["Be", 0.2115, 0.6623, 0.8233], ["Nb", 0.8559, 0.0998, 0.7829], ["O", 0.6278, 0.922, 0.7099], ["N", 0.9321, 0.5271, 0.8932], ["O", 0.2051, 0.371, 0.6378], ["O", 0.5401, 0.4982, 0.9609], ["O", 0.3497, 0.7077, 0.9612], ["O", 0.7055, 0.6469, 0.6841], ["O", 0.8, 0.1817, 0.9627], ["O", 0.6143, 0.2979, 0.6406], ["O", 0.1984, 0.4998, 0.903], ["Nb", 0.5056, 0.8216, 0.939], ["O", 0.99, 0.7861, 0.7346], ["Nb", 0.0077, 0.6981, 0.9397], ["O", 0.3468, 0.3432, 0.9079], ["O", 0.1914, 0.6977, 0.8535], ["Nb", 0.4806, 0.3285, 0.9317], ["O", 0.5111, 0.0031, 0.6364], ["O", 0.3133, 0.0315, 0.7297], ["O", 0.665, 0.502, 0.9172], ["O", 0.6836, 0.1412, 0.8565], ["O", 0.368, 0.9875, 0.7831], ["Be", 0.757, 0.897, 0.7192], ["O", 0.8976, 0.5493, 0.6937], ["O", 0.9934, 0.5473, 0.9601], ["Nb", 0.6571, 0.1659, 0.9395], ["O", 0.1745, 0.7502, 0.915], ["Be", 0.4313, 0.0859, 0.7544], ["Nb", 0.1477, 0.8941, 0.7108], ["N", 0.1988, 0.3049, 0.8437], ["Nb", 0.0815, 0.343, 0.8177], ["Nb", 0.8669, 0.8725, 0.659], ["Nb", 0.2028, 0.3526, 0.8827], ["O", 0.7271, 0.7566, 0.7354], ["O", 0.4092, 0.6966, 0.6882], ["Nb", 0.6267, 0.6444, 0.7673], ["O", 0.021, 0.3659, 0.8625], ["O", 0.0152, 0.0339, 0.9616], ["Be", 0.6643, 0.0878, 0.8869], ["Nb", 0.7894, 0.6091, 0.8822], ["N", 0.5102, 0.4868, 0.6418], ["N", 0.3247, 0.2046, 0.9581], ["O", 0.1051, 0.516, 0.8119], ["O", 0.5651, 0.6075, 0.8105], ["O", 0.2897, 0.4364, 0.7971], ["O", 0.8205, 0.0336, 0.7438], ["Be", 0.5143, 0.6375, 0.884], ["O", 0.4831, 0.0411, 0.6897], ["O", 0.724, 0.4216, 0.8585], ["O", 0.7516, 0.2222, 0.695], ["O", 0.5195, 0.2043, 0.9146], ["Nb", 0.7016, 0.1082, 0.7264], ["O", 0.9103, 0.7432, 0.9085], ["Be", 0.4653, 0.3082, 0.6536], ["O", 0.1426, 0.8099, 0.6363], ["Nb", 0.4105, 0.8341, 0.707], ["Nb", 0.4599, 0.8706, 0.7806], ["O", 0.3225, 0.4345, 0.6921], ["O", 0.4926, 0.7099, 0.909], ["O", 0.8619, 0.947, 0.6936], ["Nb", 0.823, 0.6436, 0.7126], ["O", 0.7925, 0.1732, 0.6384], ["O", 0.3916, 0.5317, 0.865], ["O", 0.9834, 0.7993, 0.6811], ["Nb", 0.1288, 0.6125, 0.888], ["O", 0.8907, 0.7294, 0.8474], ["O", 0.0114, 0.5238, 0.6399], ["O", 0.7101, 0.8426, 0.6376], ["O", 0.3305, 0.1832, 0.6374], ["N", 0.7861, 0.2332, 0.906], ["N", 0.2022, 0.77, 0.6942], ["O", 0.3584, 0.7689, 0.7449], ["O", 0.1496, 0.3301, 0.9618], ["O", 0.2182, 0.0405, 0.6824], ["O", 0.8719, 0.9546, 0.804], ["O", 0.346, 0.6617, 0.6365], ["Be", 0.6727, 0.5895, 0.6531], ["O", 0.2592, 0.1475, 0.7862], ["Be", 0.6229, 0.3394, 0.8326], ["O", 0.8746, 0.2145, 0.8171], ["O", 0.6471, 0.8301, 0.9611], ["Be", 0.6642, 0.2524, 0.7778], ["Be", 0.2436, 0.0011, 0.7925], ["O", 0.5288, 0.0209, 0.7451], ["Nb", 0.8408, 0.3392, 0.8737], ["N", 0.0534, 0.2316, 0.78], ["Be", 0.3829, 0.1131, 0.6952], ["Nb", 0.2516, 0.2858, 0.7677], ["Nb", 0.9175, 0.8137, 0.8121], ["Be", 0.1892, 0.0768, 0.652], ["O", 0.5143, 0.9988, 0.9613], ["O", 0.8277, 0.6672, 0.9613], ["O", 0.4716, 0.4493, 0.7601], ["Nb", 0.6379, 0.1534, 0.6577], ["O", 0.8012, 0.6793, 0.7864], ["O", 0.1018, 0.885, 0.8037], ["O", 0.2511, 0.2476, 0.7303], ["O", 0.703, 0.5139, 0.7405], ["O", 0.1223, 0.841, 0.963], ["O", 0.6292, 0.3022, 0.9616], ["Nb", 0.3557, 0.5164, 0.6566], ["Be", 0.6932, 0.1463, 0.8227], ["Nb", 0.4186, 0.4634, 0.8289], ["O", 0.4849, 0.3438, 0.8325], ["O", 0.8217, 0.6671, 0.6379], ["Nb", 0.0506, 0.6736, 0.6635], ["O", 0.6392, 0.0116, 0.7995], ["N", 0.028, 0.0077, 0.6394], ["Nb", 0.15, 0.1871, 0.9427], ["O", 0.4439, 0.2748, 0.6884], ["O", 0.546, 0.2475, 0.7585], ["O", 0.5624, 0.7675, 0.7716], ["O", 0.3489, 0.7555, 0.8081], ["O", 0.583, 0.9894, 0.9118], ["Be", 0.5644, 0.3848, 0.7489], ["O", 0.0827, 0.1886, 0.9041], ["Be", 0.6864, 0.5795, 0.9464], ["O", 0.6634, 0.264, 0.8104], ["O", 0.6528, 0.6519, 0.8748], ["O", 0.7759, 0.2194, 0.7623], ["Be", 0.3401, 0.3156, 0.7023]]}, "structure_after_r2scan": {"lattice_angstrom": [[9.567, 5.524, 0.0], [-9.567, 5.524, 0.0], [0.0, 0.0, 46.865]], "sites_fractional": [["Ga", 0.0026, 0.4997, 0.5997], ["Ga", 0.1648, 0.8293, 0.5972], ["Ga", 0.0046, 0.0015, 0.5994], ["Ga", 0.1709, 0.3348, 0.599], ["Ga", 0.3348, 0.6646, 0.5982], ["Ga", 0.3329, 0.1669, 0.5979], ["Ga", 0.5022, 0.4972, 0.5997], ["Ga", 0.6712, 0.8334, 0.5995], ["Ga", 0.4993, 0.9964, 0.5971], ["Ga", 0.6621, 0.3287, 0.5989], ["Ga", 0.8327, 0.6655, 0.5978], ["Ga", 0.8314, 0.1653, 0.5991], ["N", 0.1676, 0.6638, 0.5845], ["N", 0.332, 0.9979, 0.5851], ["N", 0.1674, 0.1679, 0.5846], ["N", 0.3374, 0.4991, 0.5844], ["N", 0.5036, 0.8317, 0.5853], ["N", 0.5007, 0.3318, 0.5846], ["N", 0.6656, 0.6649, 0.5848], ["N", 0.8365, 0.0021, 0.5856], ["N", 0.6661, 0.1664, 0.5844], ["N", 0.8321, 0.4955, 0.5863], ["N", 0.9992, 0.8315, 0.5844], ["N", 0.0007, 0.3322, 0.5865], ["Ga", 0.1668, 0.666, 0.5432], ["Ga", 0.3331, 0.9999, 0.5433], ["Ga", 0.1664, 0.1669, 0.5433], ["Ga", 0.3343, 0.4998, 0.5434], ["Ga", 0.5008, 0.8327, 0.5435], ["Ga", 0.5002, 0.3337, 0.5432], ["Ga", 0.6659, 0.6663, 0.5435], ["Ga", 0.8339, 0.0003, 0.5438], ["Ga", 0.6669, 0.1672, 0.5431], ["Ga", 0.8331, 0.4992, 0.5439], ["Ga", 0.9997, 0.8334, 0.5432], ["Ga", 0.0003, 0.3332, 0.544], ["N", 0.0, 0.5, 0.5296], ["N", 0.1667, 0.8333, 0.5296], ["N", 0.0, 0.0, 0.5296], ["N", 0.1667, 0.3333, 0.5296], ["N", 0.3333, 0.6667, 0.5296], ["N", 0.3333, 0.1667, 0.5296], ["N", 0.5, 0.5, 0.5296], ["N", 0.6667, 0.8333, 0.5296], ["N", 0.5, 0.0, 0.5296], ["N", 0.6667, 0.3333, 0.5296], ["N", 0.8333, 0.6667, 0.5296], ["N", 0.8333, 0.1667, 0.5296], ["Ga", 0.0, 0.5, 0.4878], ["Ga", 0.1667, 0.8333, 0.4878], ["Ga", 0.0, 0.0, 0.4878], ["Ga", 0.1667, 0.3333, 0.4878], ["Ga", 0.3333, 0.6667, 0.4878], ["Ga", 0.3333, 0.1667, 0.4878], ["Ga", 0.5, 0.5, 0.4878], ["Ga", 0.6667, 0.8333, 0.4878], ["Ga", 0.5, 0.0, 0.4878], ["Ga", 0.6667, 0.3333, 0.4878], ["Ga", 0.8333, 0.6667, 0.4878], ["Ga", 0.8333, 0.1667, 0.4878], ["N", 0.1667, 0.6667, 0.4742], ["N", 0.3333, 1.0, 0.4742], ["N", 0.1667, 0.1667, 0.4742], ["N", 0.3333, 0.5, 0.4742], ["N", 0.5, 0.8333, 0.4742], ["N", 0.5, 0.3333, 0.4742], ["N", 0.6667, 0.6667, 0.4742], ["N", 0.8333, 1.0, 0.4742], ["N", 0.6667, 0.1667, 0.4742], ["N", 0.8333, 0.5, 0.4742], ["N", 0.0, 0.8333, 0.4742], ["N", 1.0, 0.3333, 0.4742], ["Ga", 0.1667, 0.6667, 0.4324], ["Ga", 0.3333, 1.0, 0.4324], ["Ga", 0.1667, 0.1667, 0.4324], ["Ga", 0.3333, 0.5, 0.4324], ["Ga", 0.5, 0.8333, 0.4324], ["Ga", 0.5, 0.3333, 0.4324], ["Ga", 0.6667, 0.6667, 0.4324], ["Ga", 0.8333, 1.0, 0.4324], ["Ga", 0.6667, 0.1667, 0.4324], ["Ga", 0.8333, 0.5, 0.4324], ["Ga", 0.0, 0.8333, 0.4324], ["Ga", 1.0, 0.3333, 0.4324], ["N", 0.0, 0.5, 0.4188], ["N", 0.1667, 0.8333, 0.4188], ["N", 0.0, 0.0, 0.4188], ["N", 0.1667, 0.3333, 0.4188], ["N", 0.3333, 0.6667, 0.4188], ["N", 0.3333, 0.1667, 0.4188], ["N", 0.5, 0.5, 0.4188], ["N", 0.6667, 0.8333, 0.4188], ["N", 0.5, 0.0, 0.4188], ["N", 0.6667, 0.3333, 0.4188], ["N", 0.8333, 0.6667, 0.4188], ["N", 0.8333, 0.1667, 0.4188], ["Ga", 0.0, 0.5, 0.377], ["Ga", 0.1667, 0.8333, 0.377], ["Ga", 0.0, 0.0, 0.377], ["Ga", 0.1667, 0.3333, 0.377], ["Ga", 0.3333, 0.6667, 0.377], ["Ga", 0.3333, 0.1667, 0.377], ["Ga", 0.5, 0.5, 0.377], ["Ga", 0.6667, 0.8333, 0.377], ["Ga", 0.5, 0.0, 0.377], ["Ga", 0.6667, 0.3333, 0.377], ["Ga", 0.8333, 0.6667, 0.377], ["Ga", 0.8333, 0.1667, 0.377], ["N", 0.1667, 0.6667, 0.3634], ["N", 0.3333, 1.0, 0.3634], ["N", 0.1667, 0.1667, 0.3634], ["N", 0.3333, 0.5, 0.3634], ["N", 0.5, 0.8333, 0.3634], ["N", 0.5, 0.3333, 0.3634], ["N", 0.6667, 0.6667, 0.3634], ["N", 0.8333, 1.0, 0.3634], ["N", 0.6667, 0.1667, 0.3634], ["N", 0.8333, 0.5, 0.3634], ["N", 0.0, 0.8333, 0.3634], ["N", 1.0, 0.3333, 0.3634], ["H", 0.3333, 1.0, 0.3416], ["H", 0.1667, 0.1667, 0.3416], ["H", 0.3333, 0.5, 0.3416], ["H", 0.5, 0.8333, 0.3416], ["H", 0.6667, 0.6667, 0.3416], ["H", 0.6667, 0.1667, 0.3416], ["H", 0.8333, 0.5, 0.3416], ["H", 0.0, 0.8333, 0.3416], ["H", 1.0, 0.3333, 0.3416], ["Ga", 0.9986, 0.5036, 0.9986], ["Ga", 0.165, 0.8356, 0.0012], ["Ga", 0.0006, 0.0016, 0.0006], ["Ga", 0.1664, 0.336, 0.0012], ["Ga", 0.3347, 0.6703, 0.9995], ["Ga", 0.3335, 0.1701, 0.9989], ["Ga", 0.5041, 0.4995, 0.9991], ["Ga", 0.6664, 0.834, 0.0006], ["Ga", 0.5006, 0.9991, 0.0006], ["Ga", 0.6631, 0.3306, 0.0009], ["Ga", 0.8325, 0.6675, 0.0004], ["Ga", 0.8321, 0.1689, 0.0009], ["N", 0.1668, 0.6681, 0.0132], ["N", 0.3337, 0.0022, 0.0128], ["N", 0.1669, 0.1687, 0.0144], ["N", 0.3369, 0.503, 0.0123], ["N", 0.5005, 0.8339, 0.0144], ["N", 0.4989, 0.3331, 0.0143], ["N", 0.6668, 0.6681, 0.0137], ["N", 0.8335, 0.0018, 0.0132], ["N", 0.6646, 0.166, 0.0148], ["N", 0.8311, 0.4989, 0.0133], ["N", 0.9974, 0.8344, 0.0143], ["N", 0.9997, 0.338, 0.0131], ["Ga", 0.1667, 0.6665, 0.0551], ["Ga", 0.3338, 0.001, 0.055], ["Ga", 0.1672, 0.1668, 0.0555], ["Ga", 0.3346, 0.5008, 0.0548], ["Ga", 0.5001, 0.8335, 0.0556], ["Ga", 0.4996, 0.3332, 0.0554], ["Ga", 0.6666, 0.6666, 0.0553], ["Ga", 0.8334, 0.0001, 0.0552], ["Ga", 0.6661, 0.1666, 0.0558], ["Ga", 0.833, 0.4996, 0.0551], ["Ga", 0.9992, 0.8335, 0.0557], ["Ga", 0.9999, 0.3344, 0.0552], ["N", 0.0, 0.5, 0.0691], ["N", 0.1667, 0.8333, 0.0691], ["N", 0.0, 0.0, 0.0691], ["N", 0.1667, 0.3333, 0.0691], ["N", 0.3333, 0.6667, 0.0691], ["N", 0.3333, 0.1667, 0.0691], ["N", 0.5, 0.5, 0.0691], ["N", 0.6667, 0.8333, 0.0691], ["N", 0.5, 0.0, 0.0691], ["N", 0.6667, 0.3333, 0.0691], ["N", 0.8333, 0.6667, 0.0691], ["N", 0.8333, 0.1667, 0.0691], ["Ga", 0.0, 0.5, 0.1108], ["Ga", 0.1667, 0.8333, 0.1108], ["Ga", 0.0, 0.0, 0.1108], ["Ga", 0.1667, 0.3333, 0.1108], ["Ga", 0.3333, 0.6667, 0.1108], ["Ga", 0.3333, 0.1667, 0.1108], ["Ga", 0.5, 0.5, 0.1108], ["Ga", 0.6667, 0.8333, 0.1108], ["Ga", 0.5, 0.0, 0.1108], ["Ga", 0.6667, 0.3333, 0.1108], ["Ga", 0.8333, 0.6667, 0.1108], ["Ga", 0.8333, 0.1667, 0.1108], ["N", 0.1667, 0.6667, 0.1245], ["N", 0.3333, 1.0, 0.1245], ["N", 0.1667, 0.1667, 0.1245], ["N", 0.3333, 0.5, 0.1245], ["N", 0.5, 0.8333, 0.1245], ["N", 0.5, 0.3333, 0.1245], ["N", 0.6667, 0.6667, 0.1245], ["N", 0.8333, 1.0, 0.1245], ["N", 0.6667, 0.1667, 0.1245], ["N", 0.8333, 0.5, 0.1245], ["N", 0.0, 0.8333, 0.1245], ["N", 1.0, 0.3333, 0.1245], ["Ga", 0.1667, 0.6667, 0.1663], ["Ga", 0.3333, 1.0, 0.1663], ["Ga", 0.1667, 0.1667, 0.1663], ["Ga", 0.3333, 0.5, 0.1663], ["Ga", 0.5, 0.8333, 0.1663], ["Ga", 0.5, 0.3333, 0.1663], ["Ga", 0.6667, 0.6667, 0.1663], ["Ga", 0.8333, 1.0, 0.1663], ["Ga", 0.6667, 0.1667, 0.1663], ["Ga", 0.8333, 0.5, 0.1663], ["Ga", 0.0, 0.8333, 0.1663], ["Ga", 1.0, 0.3333, 0.1663], ["N", 0.0, 0.5, 0.1799], ["N", 0.1667, 0.8333, 0.1799], ["N", 0.0, 0.0, 0.1799], ["N", 0.1667, 0.3333, 0.1799], ["N", 0.3333, 0.6667, 0.1799], ["N", 0.3333, 0.1667, 0.1799], ["N", 0.5, 0.5, 0.1799], ["N", 0.6667, 0.8333, 0.1799], ["N", 0.5, 0.0, 0.1799], ["N", 0.6667, 0.3333, 0.1799], ["N", 0.8333, 0.6667, 0.1799], ["N", 0.8333, 0.1667, 0.1799], ["Ga", 0.0, 0.5, 0.2217], ["Ga", 0.1667, 0.8333, 0.2217], ["Ga", 0.0, 0.0, 0.2217], ["Ga", 0.1667, 0.3333, 0.2217], ["Ga", 0.3333, 0.6667, 0.2217], ["Ga", 0.3333, 0.1667, 0.2217], ["Ga", 0.5, 0.5, 0.2217], ["Ga", 0.6667, 0.8333, 0.2217], ["Ga", 0.5, 0.0, 0.2217], ["Ga", 0.6667, 0.3333, 0.2217], ["Ga", 0.8333, 0.6667, 0.2217], ["Ga", 0.8333, 0.1667, 0.2217], ["N", 0.1667, 0.6667, 0.2353], ["N", 0.3333, 1.0, 0.2353], ["N", 0.1667, 0.1667, 0.2353], ["N", 0.3333, 0.5, 0.2353], ["N", 0.5, 0.8333, 0.2353], ["N", 0.5, 0.3333, 0.2353], ["N", 0.6667, 0.6667, 0.2353], ["N", 0.8333, 1.0, 0.2353], ["N", 0.6667, 0.1667, 0.2353], ["N", 0.8333, 0.5, 0.2353], ["N", 0.0, 0.8333, 0.2353], ["N", 1.0, 0.3333, 0.2353], ["H", 0.3333, 1.0, 0.2571], ["H", 0.1667, 0.1667, 0.2571], ["H", 0.3333, 0.5, 0.2571], ["H", 0.5, 0.8333, 0.2571], ["H", 0.6667, 0.6667, 0.2571], ["H", 0.6667, 0.1667, 0.2571], ["H", 0.8333, 0.5, 0.2571], ["H", 0.0, 0.8333, 0.2571], ["H", 1.0, 0.3333, 0.2571], ["Be", 0.2179, 0.6479, 0.8231], ["Nb", 0.8618, 0.0843, 0.7825], ["O", 0.6391, 0.9137, 0.7088], ["N", 0.9374, 0.5155, 0.8925], ["O", 0.2064, 0.3619, 0.6377], ["O", 0.5458, 0.4923, 0.9609], ["O", 0.3555, 0.6998, 0.9606], ["O", 0.708, 0.6262, 0.6844], ["O", 0.8037, 0.1748, 0.9625], ["O", 0.6168, 0.2949, 0.6403], ["O", 0.2018, 0.4865, 0.9033], ["Nb", 0.5114, 0.8115, 0.9382], ["O", 0.9943, 0.7754, 0.734], ["Nb", 0.0136, 0.6915, 0.9394], ["O", 0.3452, 0.3246, 0.9097], ["O", 0.1977, 0.6813, 0.8534], ["Nb", 0.4863, 0.3196, 0.9323], ["O", 0.5129, 0.0022, 0.6362], ["O", 0.3208, 0.0222, 0.7291], ["O", 0.6686, 0.4933, 0.9169], ["O", 0.6914, 0.1303, 0.8561], ["O", 0.3748, 0.9736, 0.7824], ["Be", 0.7635, 0.8825, 0.7195], ["O", 0.9093, 0.5385, 0.6937], ["O", 0.9958, 0.5389, 0.9597], ["Nb", 0.6594, 0.1563, 0.9396], ["O", 0.1782, 0.7398, 0.9148], ["Be", 0.4383, 0.0722, 0.7539], ["Nb", 0.152, 0.886, 0.7106], ["N", 0.1981, 0.2829, 0.8439], ["Nb", 0.0878, 0.3273, 0.8174], ["Nb", 0.871, 0.8611, 0.6587], ["Nb", 0.2041, 0.3379, 0.8828], ["O", 0.7263, 0.7382, 0.7351], ["O", 0.4206, 0.6924, 0.6875], ["Nb", 0.6315, 0.6273, 0.7672], ["O", 0.0276, 0.3542, 0.8626], ["O", 0.0225, 0.0294, 0.9614], ["Be", 0.6689, 0.0774, 0.8866], ["Nb", 0.796, 0.5981, 0.8812], ["N", 0.5098, 0.4811, 0.6413], ["N", 0.331, 0.1961, 0.9588], ["O", 0.1143, 0.501, 0.8115], ["O", 0.5669, 0.5759, 0.8106], ["O", 0.2947, 0.4129, 0.7979], ["O", 0.8248, 0.017, 0.7436], ["Be", 0.5209, 0.6208, 0.8842], ["O", 0.4897, 0.0346, 0.6894], ["O", 0.7296, 0.4095, 0.8581], ["O", 0.7572, 0.2117, 0.6947], ["O", 0.5238, 0.1947, 0.9147], ["Nb", 0.7083, 0.0962, 0.7258], ["O", 0.916, 0.7313, 0.9079], ["Be", 0.4653, 0.3003, 0.6533], ["O", 0.1486, 0.8028, 0.6363], ["Nb", 0.4182, 0.8262, 0.707], ["Nb", 0.4672, 0.8565, 0.7803], ["O", 0.3226, 0.4271, 0.6922], ["O", 0.4999, 0.6972, 0.9088], ["O", 0.871, 0.9287, 0.6945], ["Nb", 0.8297, 0.6278, 0.7123], ["O", 0.7944, 0.1708, 0.638], ["O", 0.3981, 0.5054, 0.8665], ["O", 0.9897, 0.7853, 0.6803], ["Nb", 0.1342, 0.5999, 0.8881], ["O", 0.8991, 0.715, 0.847], ["O", 0.0134, 0.5169, 0.6392], ["O", 0.7161, 0.8421, 0.6379], ["O", 0.3311, 0.1769, 0.6371], ["N", 0.7866, 0.2217, 0.9057], ["N", 0.2114, 0.7631, 0.6947], ["O", 0.3706, 0.7546, 0.7448], ["O", 0.1561, 0.3256, 0.9616], ["O", 0.223, 0.0295, 0.6818], ["O", 0.8792, 0.94, 0.8038], ["O", 0.3383, 0.6511, 0.6369], ["Be", 0.6726, 0.5788, 0.6531], ["O", 0.263, 0.13, 0.7847], ["Be", 0.6281, 0.3208, 0.8327], ["O", 0.8821, 0.1991, 0.8167], ["O", 0.6532, 0.825, 0.9608], ["Be", 0.6734, 0.239, 0.7773], ["Be", 0.2497, 0.9857, 0.7917], ["O", 0.5341, 0.0055, 0.7442], ["Nb", 0.8458, 0.3263, 0.8734], ["N", 0.0583, 0.2176, 0.779], ["Be", 0.3873, 0.1044, 0.6952], ["Nb", 0.2547, 0.2698, 0.767], ["Nb", 0.9259, 0.8001, 0.8115], ["Be", 0.1921, 0.0688, 0.652], ["O", 0.5168, 0.9899, 0.961], ["O", 0.832, 0.6615, 0.9608], ["O", 0.4771, 0.4332, 0.7589], ["Nb", 0.6411, 0.1502, 0.6577], ["O", 0.8077, 0.6659, 0.7861], ["O", 0.1084, 0.8665, 0.8025], ["O", 0.254, 0.235, 0.7293], ["O", 0.7122, 0.497, 0.7402], ["O", 0.127, 0.8348, 0.9627], ["O", 0.6346, 0.2955, 0.9616], ["Nb", 0.3551, 0.5081, 0.6567], ["Be", 0.7026, 0.1336, 0.8223], ["Nb", 0.422, 0.4358, 0.8298], ["O", 0.4845, 0.3131, 0.8333], ["O", 0.8181, 0.6622, 0.6372], ["Nb", 0.0626, 0.6664, 0.6636], ["O", 0.646, 0.9988, 0.7991], ["N", 0.0306, 0.9972, 0.6393], ["Nb", 0.1593, 0.1832, 0.9427], ["O", 0.4454, 0.2659, 0.6879], ["O", 0.5548, 0.2332, 0.758], ["O", 0.5702, 0.7507, 0.7737], ["O", 0.3538, 0.7422, 0.8077], ["O", 0.5875, 0.9785, 0.9115], ["Be", 0.5717, 0.3703, 0.7486], ["O", 0.0862, 0.1754, 0.9042], ["Be", 0.6906, 0.5722, 0.9459], ["O", 0.6743, 0.2527, 0.8099], ["O", 0.6609, 0.6433, 0.8737], ["O", 0.7842, 0.2057, 0.7617], ["Be", 0.3435, 0.3087, 0.702]]}, "definitions": "The barrier for holes is the channel's valence edge less the insulator's, and that for electrons is the insulator's conduction edge less the channel's. By our own rule, the glass's valence edge passes over one filled level for every 20 anions, which in oxides usually puts it 0.2 to 0.7 eV under the highest, and with nitrogen can put it further. Its conduction edge passes over up to as many empty levels that are spread over fewer than ten atoms.", "run_times": ["r²SCAN and HSE06 on the channel's crystal (4 atoms): 11 s on 16 vCPUs (Intel Xeon).", "melt, quench and vibrations of the glass with PET-MAD, 6 runs (112 atoms): 2,159 to 2,585 s each on 4 vCPUs (AMD EPYC).", "r²SCAN relaxation of the glass in the DFT code, 6 runs (112 atoms): 239 to 349 s each on 16 vCPUs (Intel Xeon).", "levels of the glass in the DFT code, once with HSE06 and twice with dielectric-dependent PBE0, 6 runs (112 atoms): 391 to 538 s each on 16 vCPUs (Intel Xeon).", "melt and quench of the insulator on the channel with PET-MAD, 10 runs (289 atoms): 562 to 2,590 s each on 16 vCPUs (AMD EPYC, Intel Xeon).", "r²SCAN relaxation of the stack in the DFT code, 10 runs (379 atoms): 465 to 917 s each on 16 vCPUs (Intel Xeon)."]}